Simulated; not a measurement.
{"formula": "Sr2ZnAsP", "space_group": "Cmc2_1", "property": "lattice thermal conductivity", "of": {"temperature_K": 300}, "method": {"name": "the phonons' Boltzmann equation with three-phonon, four-phonon and isotope scattering, and wave-like tunnelling between branches, on forces from r²SCAN+rVV10", "program": "The DFT code, phono3py 4.13 and FourPhonon 1.3, with our own scripts for the force constants", "known_error": "In our test of r²SCAN near 300 K on 44 crystals that are bonded in three dimensions, it lay typically 13% above single crystals' measured values and 50% above polycrystals', and one in ten was off by a factor of 2."}, "notes": ["The crystal is taken as perfectly ordered, and any mixing of its elements on one kind of site, as in a solid solution, would usually lower the conductivity, and greatly if their masses differ widely.", "The conductivity is a mean over directions, for the perfect lattice as it is at 0 K, whether or not that survives to this temperature.", "The force constants were fitted to the forces in 142 randomly displaced supercells, with Born charges found by perturbation theory with r²SCAN.", "The strongest bonds set the cubic forces' share, which says little of a loosely held atom.", "The carriers' medians are weighted by the heat that each mode carries, and that of the free path needn't be the product of the other two. These medians follow whichever modes still carry the heat, so more scattering can raise them.", "The carriers' speed along a direction is only its part that way, and the figures that name no direction are of the mean.", "Branches are counted from the lowest at each wavevector.", "The phonons' mesh has 810 wavevectors, and a listed mode's share of the heat is that of all its equivalent wavevectors together. The modes nearest Γ also stand for the longer waves that the mesh misses, so their shares, and those of the lowest frequencies, depend on the mesh.", "Tunnelling between branches is in the conductivity, and is left out of the shares of the heat and of the medians.", "An element's sites are numbered in the order in which the structure lists them.", "Wavevectors q are in the reciprocal axes of the conventional cell. After ≡ comes the shortest equivalent one."], "caution": "The crystal's structure or ground state is in some doubt; see the notes after the results.", "structure": {"cell": {"a": 4.242, "b": 16.143, "c": 7.559}, "sites": [["Sr", "4a", 0, 0.0352, 0], ["Sr", "4a", 0, 0.2102, 0.3392], ["Zn", "4a", 0, 0.4053, 0.1476], ["As", "4a", 0, 0.4357, 0.7963], ["P", "4a", 0, 0.1642, 0.723]], "relaxed_in": "r²SCAN+rVV10", "starting_structure": "a calculated one from the Open Quantum Materials Database"}, "values": {"conductivity_W_per_m_K": 1.7, "conductivity_by_axis_W_per_m_K": {"a": 2.6, "b": 0.89, "c": 1.6}, "isotopically_pure_conductivity_W_per_m_K": 1.7, "conductivity_in_100_nm_grains_W_per_m_K": 1.3, "conductivity_by_axis_within_one_100_nm_grain_W_per_m_K": {"a": 1.9, "b": 0.71, "c": 1.2}, "frequency_below_which_heat_is_carried_in_100_nm_grains_cm-1": {"50%": 55, "90%": 146}, "percent_of_heat_by_the_lowest_three_branches_in_100_nm_grains": 66, "lattice_thermal_diffusivity_mm2_per_s": 1.1, "isochoric_heat_capacity_MJ_per_m3_K": 1.52, "heat_carriers": {"median_free_path_nm": 22, "median_speed_km_per_s": 2.3, "median_lifetime_ps": 7.7, "percent_of_heat_capacity_that_carries_half_the_heat": 0.84}, "heat_carriers_along_the_best_direction": {"median_speed_km_per_s": 2.1, "median_lifetime_ps": 7.5, "percent_of_heat_capacity_that_carries_half_the_heat": 0.55}, "heat_carriers_along_the_worst_direction": {"median_speed_km_per_s": 1.9, "median_lifetime_ps": 7.1, "percent_of_heat_capacity_that_carries_half_the_heat": 0.23}, "frequency_below_which_heat_is_carried_cm-1": {"50%": 45, "90%": 128}, "percent_of_heat_by_frequency_cm-1": {"0 to 20": 12, "20 to 40": 31, "40 to 60": 25, "60 to 80": 9, "80 to 100": 7, "100 to 120": 5, "120 to 140": 3, "140 to 160": 2, "160 to 180": 3, "over 180": 3}, "percent_of_heat_by_branch": {"1": 20, "2": 28, "3": 26, "4": 2, "5": 1, "6": 2, "7 to 30": 21}, "modes_that_carry_the_most_heat": [{"branch": 3, "at": "q = (1/15, 0, 1/9)", "equivalent_wavevectors": 4, "frequency_cm-1": 34, "speed_km_per_s": 4.8, "lifetime_ps": 24, "percent_of_heat": 4.0}, {"branch": 3, "at": "q = (1/15, 0, 0)", "equivalent_wavevectors": 2, "frequency_cm-1": 26, "speed_km_per_s": 4.8, "lifetime_ps": 37, "percent_of_heat": 3.6}, {"branch": 2, "at": "q = (1/15, 0, 0)", "equivalent_wavevectors": 2, "frequency_cm-1": 16, "speed_km_per_s": 3.0, "lifetime_ps": 65, "percent_of_heat": 2.5}, {"branch": 3, "at": "q = (0, 0, 1/9)", "equivalent_wavevectors": 2, "frequency_cm-1": 20, "speed_km_per_s": 4.1, "lifetime_ps": 36, "percent_of_heat": 2.4}, {"branch": 2, "at": "q = (0, 0, 1/9)", "equivalent_wavevectors": 2, "frequency_cm-1": 15, "speed_km_per_s": 3.0, "lifetime_ps": 67, "percent_of_heat": 2.3}, {"branch": 1, "at": "q = (1/15, 0, 1/9)", "equivalent_wavevectors": 4, "frequency_cm-1": 18, "speed_km_per_s": 2.5, "lifetime_ps": 44, "percent_of_heat": 2.0}, {"branch": 3, "at": "q = (1/15, 1/3, 1/9)", "equivalent_wavevectors": 8, "frequency_cm-1": 45, "speed_km_per_s": 4.4, "lifetime_ps": 5.7, "percent_of_heat": 1.7}, {"branch": 3, "at": "q = (2/15, 0, 1/9)", "equivalent_wavevectors": 4, "frequency_cm-1": 56, "speed_km_per_s": 4.5, "lifetime_ps": 12, "percent_of_heat": 1.5}], "heat_capacity_weighted_anharmonic_linewidth_percent_of_frequency": 2.8, "cubic_forces_at_classical_thermal_displacements_percent_of_harmonic": 18, "four_phonon_percent_of_heat_carrying_phonons_scattering": 11, "tunnelling_percent_of_conductivity": 9}, "ground_state": {"method": "r²SCAN+rVV10", "program": "dft", "energy_above_hull_meV_per_atom": 0, "magnetic_order": "none"}, "notes_on_the_results": {"notes": ["The conductivity would be 13% higher without four-phonon scattering, and 1% lower in the relaxation-time approximation.", "Our own correction for the longest sound waves, which phono3py's mesh samples poorly, gives 11% of the conductivity.", "The grains' walls are taken to scatter every phonon. The conductivity in grains includes 0.16 W/(m K) of tunnelling, which was calculated again with the walls' scattering added to the modes' widths. The values by axis within one grain include tunnelling.", "Tunnelling isn't calculated again for the mean values without four-phonon scattering and with one isotope of each element, but is held at 0.16 W/(m K).", "By the fitted force constants, the lowest optical mode at Γ is 74 cm⁻¹, with 50% of its kinetic energy on Zn, 34% on Sr (30% on Sr2) and 14% on As; and the lowest mode of the waves that double the cell, at the zone-boundary point q = (1, 0, 0) ≡ (0, 1, 0), is 39 cm⁻¹, moving the atoms mostly along c, with 39% of its kinetic energy on Sr (31% on Sr1), 29% on As and 28% on Zn. Under 40 cm⁻¹ the fit can be off by tens of cm⁻¹, and can hide a weak instability. A mode can be low because its atoms are heavy, so these shares needn't show which atom is held most loosely.", "A separate calculation of its harmonic spectrum, by frozen waves, found no imaginary mode at its own wavevectors.", "The remaining notes are on the crystal's structure and ground state.", "At its size, the gap in r²SCAN+rVV10 is typically 20 to 40% too narrow, by our tests, and can be under half the real one."]}, "run_times": {"this_property": ["Drawing of randomly displaced supercells: 1 s on 4 vCPUs (AMD EPYC).", "r²SCAN+rVV10 single point, 144 runs: from 7 s (30 atoms, 8 k-points) to 24 s (50 atoms, 2×2×2 k-mesh) on 16 vCPUs (AMD EPYC), summing to 27 min.", "r²SCAN+rVV10 single point, 2 runs (40 atoms, 4 k-points): 19 s each on 4 vCPUs (AMD EPYC).", "r²SCAN DFPT permittivity and Born charges with their ground state (10 atoms, 80 k-points, 640-point k-mesh for the density and further k-points of its own for the field's response): 1.7 min on 16 vCPUs (AMD EPYC).", "phono3py and FourPhonon, phonon Boltzmann transport with three-phonon scattering and randomly sampled four-phonon processes, after a fit of force constants to given forces (10 atoms, 810 three-phonon q-points): 2.5 min on 16 vCPUs (AMD EPYC).", "Together these used 8.3 vCPU-hours."]}}